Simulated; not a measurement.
{"formula": "Li2NpZrO6", "space_group": "R3", "property": "relaxed structure and formation energy", "method": {"name": "r²SCAN", "program": "dft", "known_error": "On compounds of Pa to Cm in our tests, with or without rVV10, it missed over 50 measured formation enthalpies by 0.07 to 0.08 eV per atom and 147 volumes by 2.2% on average."}, "notes": ["A learned potential took the relaxation's first steps, and DFT finished it. No distortion of lower symmetry was looked for, except any that an order of spins or orbitals brings, so the crystal may be unstable against one.", "The values with spin–orbit coupling rest on a further run, with no atom moved and the spins started along c. All the others leave it out. With Pa to Cm we haven't tested the coupling's effect on the formation energy against measurement, and it can differ much between functionals and between programs.", "The hull is built from a list of measured and predicted phases of these elements, in the same method. Most of those were relaxed by a learned potential and then loosely by DFT, which in a few left the potential's cell as it was.", "In our tests the cohesive energies of 22 transition metals missed by 0.4 eV per atom on average, and a compound carries its elements' errors in proportion.", "In our tests the cohesive energies of Th to Cm missed by up to 1 eV per atom.", "A label such as Li1 counts that element's sites, in the structure's order.", "The formation energy is relative to bcc Li, α-Np, ω-Zr (lower in r²SCAN than its usual form) and O₂ molecules.", "Our list of phases has no other structure of this formula, so none was compared.", "A partly filled 5f shell has several states in r²SCAN, and a calculation can end in one that is up to 0.1 eV per atom above the lowest, with another gap and another ranking of the magnetic orders.", "The moments on neptunium are the spins alone, without the orbital moment, which opposes the spin and is usually as large or larger. The real moments on neptunium, and their order, may be quite different, or they may vanish.", "Neptunium has no stable isotope, so this crystal is radioactive.", "Its gap is called direct or indirect in the zone of the magnetic cell, which is twice as large as the crystal's primitive cell and folds its bands. r²SCAN puts the filled 5f levels of neptunium too high and the empty ones too low, so the real gap may be much wider than r²SCAN's, as it was by 1.5 to 2 eV in our tests of three dioxides.", "With spin–orbit coupling a gap in r²SCAN is usually too narrow, so it needn't be nearer the real one than the gap without.", "r²SCAN can choose the wrong magnetic order, or give one to a crystal that really has none."], "values": {"formation_energy_eV_per_atom": -3.015, "energy_above_hull_meV_per_atom": 53, "cohesive_energy_eV_per_atom": 6.04, "band_gap_eV": 2.1, "gap_is_direct": false, "least_direct_gap_eV": 2.12, "density_g_per_cm3": 6.23, "volume_Å3_per_atom": 11.68, "magnetic_order": "antiferromagnetic", "kind_of_order_is_decided_in_this_method": true, "net_moment_μB_per_formula_unit": 0.0, "formation_energy_with_spin_orbit_eV_per_atom": -3.045, "band_gap_with_spin_orbit_eV": 1.81, "dimensions_of_bonding": 3, "is_polar": true, "nearest_neighbours_Å": {"Li–O": 1.98, "Np–O": 2.06, "Zr–O": 2.08}, "neighbours": {"Li1": "6 O (3 at 2.00 and 3 at 2.42 Å) [LiO₆ octahedron, uneven bonds, angles 72 to 111°]", "Li2": "6 O (3 at 1.98 and 3 at 2.54 Å) [LiO₆ octahedron, uneven bonds, angles 68 to 114°]", "Np": "6 O (3 at 2.06 and 3 at 2.07 Å) [NpO₆ octahedron, angles 87 to 94°]", "Zr": "6 O (3 at 2.08 and 3 at 2.12 Å) [ZrO₆ octahedron, angles 85 to 95°]", "O1": "2 Li at 1.98 and 2.42 Å, 1 Np at 2.06 Å and 1 Zr at 2.12 Å", "O2": "2 Li at 2.00 and 2.54 Å, 1 Np at 2.07 Å and 1 Zr at 2.08 Å"}, "shortest_distances_of_other_pairs_Å": {"Li–Zr": 3.1, "Li–Np": 3.13, "Li–Li": 3.81, "Np–Zr": 3.87}, "lowest_mixture_of_other_formulas": [{"formula": "Li2NpO4", "space_group": "Pnma", "share_of_atoms": 0.7, "formation_energy_eV_per_atom": -2.779, "structure_is_by_analogy": true}, {"formula": "ZrO2", "space_group": "P2_1/c", "share_of_atoms": 0.3, "formation_energy_eV_per_atom": -3.742, "structure_is_from": "the Materials Project"}], "energy_above_that_mixture_meV_per_atom": 53}, "structure": {"cell": {"a": 5.301, "c": 14.405}, "sites": [["Li", "3a", 0, 0, 0], ["Li", "3a", 0, 0, 0.4907], ["Np", "3a", 0, 0, 0.7128], ["Zr", "3a", 0, 0, 0.2154], ["O", "9b", 0.0336, 0.3431, 0.7897], ["O", "9b", 0.0335, 0.6856, 0.2918]], "relaxed_in": "r²SCAN", "before_relaxation": {"source": "a calculated one from the Alexandria database", "space_group": "R3", "cell": {"a": 5.37, "c": 14.543}, "sites": [["Li", "3a", 0, 0, 0], ["Li", "3a", 0, 0, 0.4899], ["Np", "3a", 0, 0, 0.7111], ["Zr", "3a", 0, 0, 0.214], ["O", "9b", 0.0366, 0.3421, 0.7878], ["O", "9b", 0.037, 0.6883, 0.2905]]}}, "notes_on_the_results": {"notes": ["Through its 6 O, Li1 shares a face with 1 Zr, edges with 3 Np, and corners with 6 Li (Li–O–Li 119 to 122°) and 3 Zr. Through its 6 O, Li2 shares a face with 1 Np, edges with 3 Zr, and corners with 6 Li (Li–O–Li 119 to 122°) and 3 Np. Through its 6 O, Np shares a face with 1 Li, edges with 3 Li, and corners with 3 Li and 6 Zr. Through its 6 O, Zr shares a face with 1 Li, edges with 3 Li, and corners with 3 Li and 6 Np."]}, "run_times": {"relaxation_and_ground_state": ["The learned potential PET-OMat, first guess at the structure, which DFT may not use (10 atoms): 7 s on 4 vCPUs (AMD EPYC).", "r²SCAN single point, 7 runs: from 6 s (10 atoms, 98 k-points, light settings) to 1.7 min (10 atoms, 7×7×7 k-mesh, spin-polarised) on 4 vCPUs (Intel Xeon), summing to 4.3 min.", "r²SCAN single point, 8 runs (spin-polarised): from 12 s (20 atoms, 49 k-points, light settings) to 37 s (20 atoms, 64 k-points, light settings) on 16 vCPUs (Intel Xeon), summing to 3.0 min.", "r²SCAN relaxation (10 atoms, 98 k-points, spin-polarised, 9 steps): 41 s on 16 vCPUs (Intel Xeon).", "r²SCAN single point with band energies, 2 runs (20 atoms, 196 k-points, spin-polarised): 33 s (bands at 17 k-points) and 88 s (bands at 47 k-points) on 16 vCPUs (Intel Xeon).", "r²SCAN single point with band energies (20 atoms, 32 k-points, bands at 9 k-points, spin-polarised): 55 s on 4 vCPUs (Intel Xeon).", "r²SCAN+SOC single point with band energies, 2 runs (20 atoms, 32 k-points): 61 s (bands at 9 k-points) and 4.1 min (with a search for the band edges over many further k-points) on 16 vCPUs (Intel Xeon).", "Together these used 3.2 vCPU-hours."]}}